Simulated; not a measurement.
{"formula": "GeO2", "space_group": "P4_2/mnm", "property": "core-level shift in X-ray photoemission", "of": {"line": "Ge 3d", "reference": "germanium, in space group 227"}, "method": {"name": "r²SCAN without spin–orbit coupling, with a core electron taken out of one atom in a supercell of 48 atoms, and the valence electrons relaxed (ΔSCF). Our own script subtracts the reference crystal's result", "program": "VASP 6.6.1, with our DFT code and pydefect 0.10.1 for a charged supercell's images", "known_error": "In our tests on 16 lines of oxides with a gap, 11 shifts were 0.4 to 1.5 eV above the measured ones, by 1.1 on average, and the others, which were Ti's and those of the narrow-gap Bi₂O₂Se, were up to 0.8 below them."}, "notes": ["The hole leaves the supercell charged. The screening part includes a correction of +0.68 eV for its periodic images, with the electrons' permittivity of 3.9 to 4.2 that our DFT code gives in r²SCAN.", "Where Ge is bonded to oxygen or fluorine, as here, its line is less sure than usual. In our tests on oxides, a second code's shifts differed from VASP's by 0.3 to 0.5 eV.", "Counted from the valence band's top, as the known error's measurements of such crystals are too, a shift tells as much of that top as of the atom's charge. Counted from the Fermi level, as most spectra are, the line would lie higher by up to that top's real distance from the conduction band. The top is r²SCAN's, whose error differs between kinds of state, so a small shift between two crystals with unlike tops may be the functional's.", "The reference is counted from its valence band's top, so the shift is higher than it would be from its Fermi level, by up to its gap. The reference's hole is corrected for its periodic images, and that is subtracted with it.", "A positive shift is a higher binding energy than the reference's. The initial-state part is from the level's depth in the ground state, and the screening part is positive where the hole is screened less well than in the reference. Satellites, vibrations and surfaces are left out.", "The level's depth is from the crystal's own cell, and the screening part from two runs of the supercell with the same settings, with the hole and without. There the hole's atom is a species of its own, and the others may have softer PAW files.", "The reference was calculated at its measured structure.", "The remaining notes are on the crystal's structure and ground state.", "The gap in r²SCAN is typically 20 to 30% too narrow, by our tests."], "structure": {"cell": {"a": 4.411, "c": 2.87}, "sites": [["Ge", "2a", 0, 0, 0], ["O", "4f", 0.306, 0.306, 0]], "relaxed_in": "r²SCAN", "starting_structure": "a measured one from the Crystallography Open Database"}, "values": {"binding_energy_from_the_valence_band_top_eV": 29.56, "binding_energy_shift_eV": 0.2, "initial_state_part_eV": -0.77, "screening_part_eV": 0.96, "counted_from": "the valence band's top", "reference_counted_from": "the valence band's top"}, "ground_state": {"method": "r²SCAN", "program": "our DFT code", "energy_above_hull_meV_per_atom": 0, "magnetic_order": "none"}, "run_times": {"this_property": ["Our DFT code, r²SCAN DFPT permittivity and Born charges with their ground state, 2 runs: 6 s (2 atoms, 9×9×9 k-mesh, 9×9×9 k-mesh for the density and further k-points of its own for the field's response) and 11 s (6 atoms, 320 k-points, further k-points of its own for the field's response) on 4 vCPUs (AMD EPYC).", "pydefect, image-charge correction, 2 runs: 2 to 3 s each on 4 vCPUs.", "Its runs, timed or not, include those on its reference."]}}